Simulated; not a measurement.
{"formula": "Cu2ZnSnSe4", "space_group": "I-42m", "property": "the optical frequencies, with the atoms that move in each", "method": {"name": "lattice dynamics at Γ, starting from the crystal as relaxed in PBE0", "program": "our DFT code", "as_run": ["Our DFT code calculated the vibrations at Γ by perturbation theory in PBE0, for the relaxed crystal. The force constants come from a coarser k-mesh than usual, on which soft polar vibrations come out too soft."], "in_general": "The harmonic frequencies at the zone centre of the primitive cell are calculated in the ground state's own method and magnetic order, for a metal or an insulator. They leave out the longitudinal shift, anharmonicity and the rest of the zone, so they can't show that a crystal is stable. Against 15 or more crystals' measurements, r²SCAN's and HSE06's highest frequency was typically 2 or 3% off, more if soft. Our DFT code gives the force constants, or VASP the forces on displaced atoms, from which our own scripts take them. The scripts impose the crystal's symmetry and the acoustic sum rule, and find the modes."}, "caution": "Some of these results are doubtful; see the notes after them.", "values": {"lowest_optical_vibration_at_Γ_in_cm⁻¹": null, "highest_vibration_at_Γ_without_the_longitudinal_shift_in_cm⁻¹": null}, "structure": {"cell": {"a": 5.708, "c": 11.481}, "sites": [["Cu", "4d", 0, 0.5, 0.25], ["Zn", "2a", 0, 0, 0], ["Sn", "2b", 0, 0, 0.5], ["Se", "8i", 0.2442, 0.2442, 0.1318]], "relaxed_in": "PBE0", "starting_structure": "a calculated one from the Materials Project"}, "notes_on_the_results": {"notes": ["Our DFT code calculated the vibrations at Γ by perturbation theory in PBE0, for the relaxed crystal. The force constants come from a coarser k-mesh than usual, on which soft polar vibrations come out too soft.", "This tool's values are printed only as calculated, and are too unsure to count as results. It has a soft vibration that may be polar, which may need a finer k-mesh than is used for a cell of this size.", "Optical vibrations at Γ in cm⁻¹, each with the element that has the largest share of its kinetic energy: 59 (×2, 36% Cu), 66 (76% Cu), 81 (36% Zn), 87 (×2, 42% Cu), 140 (79% Cu), 148 (×2, 53% Cu), 166 (100% Se), 177 (×2, 53% Se), 179 (100% Se), 192 (×2, 62% Se), 195 (100% Se), 199 (76% Se), 216 (52% Se), 227 (×2, 59% Se), 240 (54% Se).", "Each element's frequency in cm⁻¹, if one of its atoms moved in every primitive cell, all in step, with the other atoms held, as a root mean square over sites and directions: Cu 124, Zn 150, Sn 162 and Se 168. The root mean square of all the frequencies at Γ, with the three acoustic ones as zero, is 155 cm⁻¹."], "on_the_method": {"caveats": ["This is the stannite ordering. Neutron studies find the kesterite ordering, with Cu and Zn partly mixed."]}}, "run_times": {"this_calculation": ["Our DFT code, PBE0 DFPT Γ-point phonons with their ground state (8 atoms, 32 k-points): 6.8 min on 16 vCPUs (AMD EPYC)."]}}